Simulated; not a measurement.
{"formula": "C9H13NO3", "space_group": "P-1", "property": "refractive index and optical absorption", "method": {"name": "r²SCAN+rVV10 by independent particles, moved to HSE06's gap, without excitons, local fields, phonons or spin–orbit coupling", "program": "dft", "known_error": "In our tests on three crystals of molecules or rare-gas atoms the refractive index was 6 to 9% too high, partly because their relaxed cells are denser than the measured ones."}, "notes": ["Local fields, which are strong in a molecule or a molecular ion, would lower the index most along its bonds, and can halve the birefringence, though they hardly changed a carbonate's.", "The onsets rest on HSE06's gap, which is too narrow in such crystals, and leave out excitons, which lower a real edge and so take back much of that error, or reverse it. In our two tests, that gap lay 0.3 and 0.4 eV above the measured edge of absorption.", "Coordinates of k are in the reciprocal axes of the conventional cell.", "The remaining notes are on the crystal's structure and ground state.", "In a crystal of molecules, the gap in r²SCAN+rVV10 was typically 35 to 45% narrower than by G₀W₀ in our tests."], "values": {"refractive_index_at_long_wavelengths": 1.65, "electronic_permittivity": 2.71, "refractive_index_at_589_nm": 1.66, "refractive_index_at_589_nm_by_polarisation": {"at 52° from b": 1.61, "at 14° from a": 1.66, "at 39° from c": 1.72}, "birefringence_at_long_wavelengths": 0.102, "birefringence_at_589_nm": 0.11, "abbe_number": 58, "onset_of_direct_absorption_at_1_per_μm_eV": 6.03, "onset_above_band_gap_eV": 0.05, "onset_of_direct_absorption_at_10_per_μm_eV": 6.04, "direct_absorption_at_589_nm_per_μm": 0, "efficiency_of_an_ideal_solar_cell_0.5_μm_thick_by_direct_absorption_percent": 0.0}, "structure": {"cell": {"a": 6.986, "b": 7.34, "c": 8.619, "alpha": 80.93, "beta": 77.67, "gamma": 69.2}, "sites": [["C", "2i", 0.0416, 0.0589, 0.3003], ["C", "2i", 0.0934, 0.3322, 0.8095], ["C", "2i", 0.1449, 0.6017, 0.1761], ["C", "2i", 0.1811, 0.7995, 0.134], ["C", "2i", 0.1776, 0.1376, 0.7313], ["C", "2i", 0.218, 0.4933, 0.33], ["C", "2i", 0.2691, 0.0362, 0.2454], ["C", "2i", 0.3655, 0.8365, 0.1761], ["C", "2i", 0.4472, 0.3791, 0.3071], ["H", "2i", 0.1326, 0.3058, 0.9292], ["H", "2i", 0.1357, 0.3889, 0.3786], ["H", "2i", 0.1601, 0.441, 0.7428], ["H", "2i", 0.1712, 0.8431, 0.0077], ["H", "2i", 0.1814, 0.5915, 0.4236], ["H", "2i", 0.2236, 0.5098, 0.078], ["H", "2i", 0.2238, 0.1571, 0.6021], ["H", "2i", 0.2817, 0.1582, 0.1571], ["H", "2i", 0.3097, 0.0307, 0.7803], ["H", "2i", 0.3368, 0.0452, 0.3458], ["H", "2i", 0.3293, 0.7639, 0.5815], ["H", "2i", 0.4347, 0.7262, 0.267], ["H", "2i", 0.4865, 0.8323, 0.0721], ["O", "2i", 0.0839, 0.8212, 0.6077], ["O", "2i", 0.4392, 0.6397, 0.822], ["O", "2i", 0.4862, 0.7045, 0.5568], ["N", "2i", -0.001, 0.0706, 0.7677]], "relaxed_in": "r²SCAN+rVV10", "starting_structure": "a measured one from the Crystallography Open Database"}, "ground_state": {"method": "r²SCAN+rVV10", "program": "dft", "energy_above_hull_meV_per_atom": 120, "magnetic_order": "none"}, "notes_on_the_results": {"notes": ["Every transition is moved up by 1.08 eV, which makes the least direct gap 6.03 eV, as in HSE06. The band gap in HSE06 is 5.97 eV, and without phonons nothing is absorbed between the two.", "The transition across r²SCAN+rVV10's least direct gap, at a point near k = (0.34, 0.56, −0.02), is allowed: its Kane energy 2|p|²/m is 1.33 eV, as a mean over polarisations.", "Some polarisation reaches 1 per μm at 6.03 eV, and at 6.51 eV all of them do, a spread of 0.48 eV. The first polarisation lies at 38° from b and the last at 32° from a, 88° apart.", "Up to 13 eV, the mean ε₂, smoothed by 0.1 eV, has peaks of 0.97 at 6.2 eV, 0.96 at 6.5 eV, 0.87 at 7.2 eV and 2.1 at 8.2 eV.", "The remaining notes are on the crystal's structure and ground state.", "Its volume ends 8% smaller than in the measured structure from which it began. The calculation leaves out thermal and zero-point expansion."]}, "run_times": {"this_property": ["HSE06 single point with band energies (52 atoms, 18 k-points, bands at 7 k-points): 56 s on 16 vCPUs (Intel Xeon).", "r²SCAN+rVV10 single point with independent-particle optics (52 atoms, 48 k-points, 182 bands, k·p interpolation between the k-points): 73 s on 16 vCPUs (Intel Xeon).", "r²SCAN+rVV10 single point with independent-particle optics (52 atoms, 48 k-points, 1 k-point for the optics, 78 empty bands): 33 s on 16 vCPUs (Intel Xeon).", "Together these used 43 vCPU-minutes."]}}